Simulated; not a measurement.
{"formula": "BeS", "space_group": "P6_3mc", "property": "shifts of the vibrations at Γ with pressure", "method": {"name": "harmonic modes at Γ, from force constants by perturbation theory in r²SCAN, in cells with 2% less and more volume, with the shape and atoms relaxed", "program": "The DFT code, with our own scripts for the modes and their slopes", "known_error": "In our tests on 14 insulators without moments, half of 62 measured slopes, all under 10 cm⁻¹ per GPa, were met within 0.4, and nine in ten within 1.1."}, "notes": ["A Grüneisen parameter is −d ln ν/d ln V, and a slope is that times the frequency over the bulk modulus, both at zero pressure and 0 K.", "Under 50 cm⁻¹ neither a Grüneisen parameter nor a slope counts as a value, since a small error in the forces can change them much.", "In our tests, two codes' Grüneisen parameters differed by up to 0.15 for lines above 170 cm⁻¹, and mostly by up to 0.4 for those from 90 to 150, and none under 90 was compared. For a line near 90 cm⁻¹ that pressure softens fast, they were −5.9 and −4.4.", "Polar modes are taken at their transverse frequencies.", "The remaining notes are on the crystal's structure and ground state.", "The gap in r²SCAN is typically 20 to 30% too narrow, by our tests."], "caution": "Some of these results are doubtful; see the notes after them.", "values": {"highest_mode_slope_cm-1_per_GPa": 6.5, "highest_mode_gruneisen_parameter": 0.95, "least_gruneisen_parameter_of_modes_from_50_cm-1": -0.2, "modes": [{"frequency_cm-1": 30, "symmetry": "E2", "allowed_in": "Raman", "gruneisen_parameter": null, "slope_cm-1_per_GPa": null, "kinetic_energy_and_motion": "S 78%, Be 22%"}, {"frequency_cm-1": 30, "symmetry": "E2", "allowed_in": "Raman", "gruneisen_parameter": null, "slope_cm-1_per_GPa": null, "kinetic_energy_and_motion": "S 78%, Be 22%"}, {"frequency_cm-1": 56, "symmetry": "B1", "allowed_in": "neither Raman nor infrared", "gruneisen_parameter": 1.1, "slope_cm-1_per_GPa": 0.7, "kinetic_energy_and_motion": "S 78%, Be 22%"}, {"frequency_cm-1": 57, "symmetry": "B1", "allowed_in": "neither Raman nor infrared", "gruneisen_parameter": 1.1, "slope_cm-1_per_GPa": 0.7, "kinetic_energy_and_motion": "S 78%, Be 22%"}, {"frequency_cm-1": 59, "symmetry": "E1", "allowed_in": "Raman and infrared", "gruneisen_parameter": 0.3, "slope_cm-1_per_GPa": 0.2, "kinetic_energy_and_motion": "S 78%, Be 22%"}, {"frequency_cm-1": 59, "symmetry": "E1", "allowed_in": "Raman and infrared", "gruneisen_parameter": 0.4, "slope_cm-1_per_GPa": 0.2, "kinetic_energy_and_motion": "S 78%, Be 22%"}, {"frequency_cm-1": 85, "symmetry": "E2", "allowed_in": "Raman", "gruneisen_parameter": 0.3, "slope_cm-1_per_GPa": 0.2, "kinetic_energy_and_motion": "S 78%, Be 22%"}, {"frequency_cm-1": 86, "symmetry": "E2", "allowed_in": "Raman", "gruneisen_parameter": 0.3, "slope_cm-1_per_GPa": 0.3, "kinetic_energy_and_motion": "S 78%, Be 22%"}, {"frequency_cm-1": 108, "symmetry": "E1", "allowed_in": "Raman and infrared", "gruneisen_parameter": 0.2, "slope_cm-1_per_GPa": 0.2, "kinetic_energy_and_motion": "S 79%, Be 21%"}, {"frequency_cm-1": 109, "symmetry": "E1", "allowed_in": "Raman and infrared", "gruneisen_parameter": 0.2, "slope_cm-1_per_GPa": 0.2, "kinetic_energy_and_motion": "S 79%, Be 21%"}, {"frequency_cm-1": 112, "symmetry": "A1", "allowed_in": "Raman and infrared", "gruneisen_parameter": 1.1, "slope_cm-1_per_GPa": 1.3, "kinetic_energy_and_motion": "S 79%, Be 21%"}, {"frequency_cm-1": 112, "symmetry": "A1", "allowed_in": "Raman and infrared", "gruneisen_parameter": 1.1, "slope_cm-1_per_GPa": 1.3, "kinetic_energy_and_motion": "S 79%, Be 21%"}, {"frequency_cm-1": 128, "symmetry": "E2", "allowed_in": "Raman", "gruneisen_parameter": 0.1, "slope_cm-1_per_GPa": 0.1, "kinetic_energy_and_motion": "S 79%, Be 21%"}, {"frequency_cm-1": 128, "symmetry": "E2", "allowed_in": "Raman", "gruneisen_parameter": 0.1, "slope_cm-1_per_GPa": 0.2, "kinetic_energy_and_motion": "S 79%, Be 21%"}, {"frequency_cm-1": 143, "symmetry": "E1", "allowed_in": "Raman and infrared", "gruneisen_parameter": 0.0, "slope_cm-1_per_GPa": 0.0, "kinetic_energy_and_motion": "S 80%, Be 20%"}, {"frequency_cm-1": 144, "symmetry": "E1", "allowed_in": "Raman and infrared", "gruneisen_parameter": 0.0, "slope_cm-1_per_GPa": 0.0, "kinetic_energy_and_motion": "S 79%, Be 21%"}, {"frequency_cm-1": 155, "symmetry": "E2", "allowed_in": "Raman", "gruneisen_parameter": -0.1, "slope_cm-1_per_GPa": -0.1, "kinetic_energy_and_motion": "S 80%, Be 20%"}, {"frequency_cm-1": 156, "symmetry": "E2", "allowed_in": "Raman", "gruneisen_parameter": -0.1, "slope_cm-1_per_GPa": -0.1, "kinetic_energy_and_motion": "S 80%, Be 20%"}, {"frequency_cm-1": 163, "symmetry": "E1", "allowed_in": "Raman and infrared", "gruneisen_parameter": -0.1, "slope_cm-1_per_GPa": -0.2, "kinetic_energy_and_motion": "S 80%, Be 20%"}, {"frequency_cm-1": 164, "symmetry": "E1", "allowed_in": "Raman and infrared", "gruneisen_parameter": -0.1, "slope_cm-1_per_GPa": -0.2, "kinetic_energy_and_motion": "S 80%, Be 20%"}, {"frequency_cm-1": 165, "symmetry": "B1", "allowed_in": "neither Raman nor infrared", "gruneisen_parameter": 1.1, "slope_cm-1_per_GPa": 1.9, "kinetic_energy_and_motion": "S 80%, Be 20%"}, {"frequency_cm-1": 165, "symmetry": "B1", "allowed_in": "neither Raman nor infrared", "gruneisen_parameter": 1.1, "slope_cm-1_per_GPa": 1.9, "kinetic_energy_and_motion": "S 80%, Be 20%"}, {"frequency_cm-1": 168, "symmetry": "E2", "allowed_in": "Raman", "gruneisen_parameter": -0.2, "slope_cm-1_per_GPa": -0.3, "kinetic_energy_and_motion": "S 80%, Be 20%"}, {"frequency_cm-1": 169, "symmetry": "E2", "allowed_in": "Raman", "gruneisen_parameter": -0.2, "slope_cm-1_per_GPa": -0.3, "kinetic_energy_and_motion": "S 80%, Be 20%"}, {"frequency_cm-1": 170, "symmetry": "E1", "allowed_in": "Raman and infrared", "gruneisen_parameter": -0.19, "slope_cm-1_per_GPa": -0.3, "kinetic_energy_and_motion": "S 80%, Be 20%"}, {"frequency_cm-1": 214, "symmetry": "A1", "allowed_in": "Raman and infrared", "gruneisen_parameter": 1.1, "slope_cm-1_per_GPa": 2.4, "kinetic_energy_and_motion": "S 82%, Be 18%"}, {"frequency_cm-1": 215, "symmetry": "A1", "allowed_in": "Raman and infrared", "gruneisen_parameter": 1.11, "slope_cm-1_per_GPa": 2.4, "kinetic_energy_and_motion": "S 82%, Be 18%"}, {"frequency_cm-1": 259, "symmetry": "B1", "allowed_in": "neither Raman nor infrared", "gruneisen_parameter": 1.08, "slope_cm-1_per_GPa": 2.9, "kinetic_energy_and_motion": "S 85%, Be 15%"}, {"frequency_cm-1": 260, "symmetry": "B1", "allowed_in": "neither Raman nor infrared", "gruneisen_parameter": 1.09, "slope_cm-1_per_GPa": 2.9, "kinetic_energy_and_motion": "S 85%, Be 15%"}, {"frequency_cm-1": 298, "symmetry": "A1", "allowed_in": "Raman and infrared", "gruneisen_parameter": 1.06, "slope_cm-1_per_GPa": 3.2, "kinetic_energy_and_motion": "S 88%"}, {"frequency_cm-1": 299, "symmetry": "A1", "allowed_in": "Raman and infrared", "gruneisen_parameter": 1.06, "slope_cm-1_per_GPa": 3.3, "kinetic_energy_and_motion": "S 88%"}, {"frequency_cm-1": 331, "symmetry": "B1", "allowed_in": "neither Raman nor infrared", "gruneisen_parameter": 1.03, "slope_cm-1_per_GPa": 3.5, "kinetic_energy_and_motion": "S 92%"}, {"frequency_cm-1": 332, "symmetry": "B1", "allowed_in": "neither Raman nor infrared", "gruneisen_parameter": 1.03, "slope_cm-1_per_GPa": 3.5, "kinetic_energy_and_motion": "S 92%"}, {"frequency_cm-1": 356, "symmetry": "A1", "allowed_in": "Raman and infrared", "gruneisen_parameter": 1.0, "slope_cm-1_per_GPa": 3.7, "kinetic_energy_and_motion": "S 95%"}, {"frequency_cm-1": 357, "symmetry": "A1", "allowed_in": "Raman and infrared", "gruneisen_parameter": 1.01, "slope_cm-1_per_GPa": 3.7, "kinetic_energy_and_motion": "S 96%"}, {"frequency_cm-1": 372, "symmetry": "B1", "allowed_in": "neither Raman nor infrared", "gruneisen_parameter": 0.99, "slope_cm-1_per_GPa": 3.8, "kinetic_energy_and_motion": "S 99%"}, {"frequency_cm-1": 373, "symmetry": "B1", "allowed_in": "neither Raman nor infrared", "gruneisen_parameter": 0.99, "slope_cm-1_per_GPa": 3.8, "kinetic_energy_and_motion": "S 99%"}, {"frequency_cm-1": 378, "symmetry": "A1", "allowed_in": "Raman and infrared", "gruneisen_parameter": 0.98, "slope_cm-1_per_GPa": 3.8, "kinetic_energy_and_motion": "S 100%"}, {"frequency_cm-1": 537, "symmetry": "E1", "allowed_in": "Raman and infrared", "gruneisen_parameter": 1.68, "slope_cm-1_per_GPa": 9.2, "kinetic_energy_and_motion": "Be 80%, S 20%; stretches Be–S"}, {"frequency_cm-1": 537, "symmetry": "E2", "allowed_in": "Raman", "gruneisen_parameter": 1.68, "slope_cm-1_per_GPa": 9.2, "kinetic_energy_and_motion": "Be 80%, S 20%; stretches Be–S"}, {"frequency_cm-1": 543, "symmetry": "E2", "allowed_in": "Raman", "gruneisen_parameter": 1.68, "slope_cm-1_per_GPa": 9.4, "kinetic_energy_and_motion": "Be 80%, S 20%; stretches Be–S"}, {"frequency_cm-1": 543, "symmetry": "E1", "allowed_in": "Raman and infrared", "gruneisen_parameter": 1.68, "slope_cm-1_per_GPa": 9.3, "kinetic_energy_and_motion": "Be 80%, S 20%; stretches Be–S"}, {"frequency_cm-1": 544, "symmetry": "E1", "allowed_in": "Raman and infrared", "gruneisen_parameter": 1.67, "slope_cm-1_per_GPa": 9.3, "kinetic_energy_and_motion": "Be 80%, S 20%; stretches Be–S"}, {"frequency_cm-1": 544, "symmetry": "E2", "allowed_in": "Raman", "gruneisen_parameter": 1.66, "slope_cm-1_per_GPa": 9.2, "kinetic_energy_and_motion": "Be 80%, S 20%; stretches Be–S"}, {"frequency_cm-1": 545, "symmetry": "E2", "allowed_in": "Raman", "gruneisen_parameter": 1.64, "slope_cm-1_per_GPa": 9.2, "kinetic_energy_and_motion": "Be 80%, S 20%; stretches Be–S"}, {"frequency_cm-1": 546, "symmetry": "E1", "allowed_in": "Raman and infrared", "gruneisen_parameter": 1.63, "slope_cm-1_per_GPa": 9.1, "kinetic_energy_and_motion": "Be 79%, S 21%; stretches Be–S"}, {"frequency_cm-1": 547, "symmetry": "E1", "allowed_in": "Raman and infrared", "gruneisen_parameter": 1.62, "slope_cm-1_per_GPa": 9.1, "kinetic_energy_and_motion": "Be 79%, S 21%; stretches Be–S"}, {"frequency_cm-1": 549, "symmetry": "E2", "allowed_in": "Raman", "gruneisen_parameter": 1.59, "slope_cm-1_per_GPa": 9.0, "kinetic_energy_and_motion": "Be 79%, S 21%; stretches Be–S"}, {"frequency_cm-1": 550, "symmetry": "E2", "allowed_in": "Raman", "gruneisen_parameter": 1.58, "slope_cm-1_per_GPa": 8.9, "kinetic_energy_and_motion": "Be 79%, S 21%; stretches Be–S"}, {"frequency_cm-1": 553, "symmetry": "E1", "allowed_in": "Raman and infrared", "gruneisen_parameter": 1.56, "slope_cm-1_per_GPa": 8.8, "kinetic_energy_and_motion": "Be 79%, S 21%; stretches Be–S"}, {"frequency_cm-1": 553, "symmetry": "E1", "allowed_in": "Raman and infrared", "gruneisen_parameter": 1.55, "slope_cm-1_per_GPa": 8.8, "kinetic_energy_and_motion": "Be 79%, S 21%; stretches Be–S"}, {"frequency_cm-1": 557, "symmetry": "E2", "allowed_in": "Raman", "gruneisen_parameter": 1.53, "slope_cm-1_per_GPa": 8.7, "kinetic_energy_and_motion": "Be 78%, S 22%; stretches Be–S"}, {"frequency_cm-1": 557, "symmetry": "E2", "allowed_in": "Raman", "gruneisen_parameter": 1.52, "slope_cm-1_per_GPa": 8.7, "kinetic_energy_and_motion": "Be 78%, S 22%; stretches Be–S"}, {"frequency_cm-1": 560, "symmetry": "E1", "allowed_in": "Raman and infrared", "gruneisen_parameter": 1.5, "slope_cm-1_per_GPa": 8.6, "kinetic_energy_and_motion": "Be 78%, S 22%; stretches Be–S"}, {"frequency_cm-1": 561, "symmetry": "E1", "allowed_in": "Raman and infrared", "gruneisen_parameter": 1.51, "slope_cm-1_per_GPa": 8.7, "kinetic_energy_and_motion": "Be 78%, S 22%; stretches Be–S"}, {"frequency_cm-1": 563, "symmetry": "E2", "allowed_in": "Raman", "gruneisen_parameter": 1.49, "slope_cm-1_per_GPa": 8.6, "kinetic_energy_and_motion": "Be 78%, S 22%; stretches Be–S"}, {"frequency_cm-1": 563, "symmetry": "A1", "allowed_in": "Raman and infrared", "gruneisen_parameter": 1.5, "slope_cm-1_per_GPa": 8.7, "kinetic_energy_and_motion": "Be 78%, S 22%; stretches Be–S"}, {"frequency_cm-1": 563, "symmetry": "E2", "allowed_in": "Raman", "gruneisen_parameter": 1.49, "slope_cm-1_per_GPa": 8.6, "kinetic_energy_and_motion": "Be 78%, S 22%; stretches Be–S"}, {"frequency_cm-1": 564, "symmetry": "E1", "allowed_in": "Raman and infrared", "gruneisen_parameter": 1.49, "slope_cm-1_per_GPa": 8.6, "kinetic_energy_and_motion": "Be 78%, S 22%; stretches Be–S"}, {"frequency_cm-1": 616, "symmetry": "A1", "allowed_in": "Raman and infrared", "gruneisen_parameter": 1.08, "slope_cm-1_per_GPa": 6.8, "kinetic_energy_and_motion": "Be 100%; stretches Be–S"}, {"frequency_cm-1": 617, "symmetry": "B1", "allowed_in": "neither Raman nor infrared", "gruneisen_parameter": 1.08, "slope_cm-1_per_GPa": 6.8, "kinetic_energy_and_motion": "Be 98%; stretches Be–S"}, {"frequency_cm-1": 619, "symmetry": "B1", "allowed_in": "neither Raman nor infrared", "gruneisen_parameter": 1.07, "slope_cm-1_per_GPa": 6.8, "kinetic_energy_and_motion": "Be 99%; stretches Be–S"}, {"frequency_cm-1": 623, "symmetry": "A1", "allowed_in": "Raman and infrared", "gruneisen_parameter": 1.06, "slope_cm-1_per_GPa": 6.8, "kinetic_energy_and_motion": "Be 96%; stretches Be–S"}, {"frequency_cm-1": 624, "symmetry": "A1", "allowed_in": "Raman and infrared", "gruneisen_parameter": 1.06, "slope_cm-1_per_GPa": 6.8, "kinetic_energy_and_motion": "Be 96%; stretches Be–S"}, {"frequency_cm-1": 631, "symmetry": "B1", "allowed_in": "neither Raman nor infrared", "gruneisen_parameter": 1.03, "slope_cm-1_per_GPa": 6.7, "kinetic_energy_and_motion": "Be 92%; stretches Be–S"}, {"frequency_cm-1": 632, "symmetry": "B1", "allowed_in": "neither Raman nor infrared", "gruneisen_parameter": 1.04, "slope_cm-1_per_GPa": 6.7, "kinetic_energy_and_motion": "Be 92%; stretches Be–S"}, {"frequency_cm-1": 640, "symmetry": "A1", "allowed_in": "Raman and infrared", "gruneisen_parameter": 1.01, "slope_cm-1_per_GPa": 6.6, "kinetic_energy_and_motion": "Be 88%; stretches Be–S"}, {"frequency_cm-1": 641, "symmetry": "A1", "allowed_in": "Raman and infrared", "gruneisen_parameter": 1.01, "slope_cm-1_per_GPa": 6.7, "kinetic_energy_and_motion": "Be 88%; stretches Be–S"}, {"frequency_cm-1": 649, "symmetry": "B1", "allowed_in": "neither Raman nor infrared", "gruneisen_parameter": 0.99, "slope_cm-1_per_GPa": 6.6, "kinetic_energy_and_motion": "Be 85%, S 15%; stretches Be–S"}, {"frequency_cm-1": 650, "symmetry": "B1", "allowed_in": "neither Raman nor infrared", "gruneisen_parameter": 0.99, "slope_cm-1_per_GPa": 6.6, "kinetic_energy_and_motion": "Be 85%, S 15%; stretches Be–S"}, {"frequency_cm-1": 657, "symmetry": "A1", "allowed_in": "Raman and infrared", "gruneisen_parameter": 0.97, "slope_cm-1_per_GPa": 6.6, "kinetic_energy_and_motion": "Be 82%, S 18%; stretches Be–S"}, {"frequency_cm-1": 658, "symmetry": "A1", "allowed_in": "Raman and infrared", "gruneisen_parameter": 0.98, "slope_cm-1_per_GPa": 6.6, "kinetic_energy_and_motion": "Be 82%, S 18%; stretches Be–S"}, {"frequency_cm-1": 664, "symmetry": "B1", "allowed_in": "neither Raman nor infrared", "gruneisen_parameter": 0.96, "slope_cm-1_per_GPa": 6.5, "kinetic_energy_and_motion": "Be 80%, S 20%; stretches Be–S"}, {"frequency_cm-1": 665, "symmetry": "B1", "allowed_in": "neither Raman nor infrared", "gruneisen_parameter": 0.96, "slope_cm-1_per_GPa": 6.6, "kinetic_energy_and_motion": "Be 80%, S 20%; stretches Be–S"}, {"frequency_cm-1": 669, "symmetry": "A1", "allowed_in": "Raman and infrared", "gruneisen_parameter": 0.95, "slope_cm-1_per_GPa": 6.5, "kinetic_energy_and_motion": "Be 79%, S 21%; stretches Be–S"}, {"frequency_cm-1": 670, "symmetry": "A1", "allowed_in": "Raman and infrared", "gruneisen_parameter": 0.95, "slope_cm-1_per_GPa": 6.5, "kinetic_energy_and_motion": "Be 79%, S 21%; stretches Be–S"}, {"frequency_cm-1": 672, "symmetry": "B1", "allowed_in": "neither Raman nor infrared", "gruneisen_parameter": 0.95, "slope_cm-1_per_GPa": 6.5, "kinetic_energy_and_motion": "Be 78%, S 22%; stretches Be–S"}, {"frequency_cm-1": 673, "symmetry": "B1", "allowed_in": "neither Raman nor infrared", "gruneisen_parameter": 0.95, "slope_cm-1_per_GPa": 6.5, "kinetic_energy_and_motion": "Be 78%, S 22%; stretches Be–S"}], "bulk_modulus_GPa": 97, "percent_change_of_axes_for_1_percent_of_volume": {"a": 0.34, "c": 0.33}}, "measured": ["Measured on BeS (F-43m): bulk modulus 105 GPa."], "structure": {"cell": {"a": 3.442, "c": 56.259}, "sites": [["Be", "2a", 0, 0, 0], ["Be", "2a", 0, 0, 0.1499], ["Be", "2a", 0, 0, 0.2999], ["Be", "2b", "1/3", "2/3", 0.05], ["Be", "2b", "1/3", "2/3", 0.1999], ["Be", "2b", "1/3", "2/3", 0.3498], ["Be", "2b", "1/3", "2/3", 0.45], ["Be", "2b", "1/3", "2/3", 0.6], ["Be", "2b", "1/3", "2/3", 0.7499], ["Be", "2b", "1/3", "2/3", 0.8999], ["S", "2a", 0, 0, 0.0375], ["S", "2a", 0, 0, 0.1874], ["S", "2a", 0, 0, 0.3373], ["S", "2b", "1/3", "2/3", 0.0875], ["S", "2b", "1/3", "2/3", 0.2374], ["S", "2b", "1/3", "2/3", 0.3873], ["S", "2b", "1/3", "2/3", 0.4875], ["S", "2b", "1/3", "2/3", 0.6374], ["S", "2b", "1/3", "2/3", 0.7874], ["S", "2b", "1/3", "2/3", 0.9375]], "relaxed_in": "r²SCAN", "starting_structure": "a guess, made by putting other elements into another crystal's structure, and relaxing or resizing it with learned potentials"}, "ground_state": {"method": "r²SCAN", "program": "dft", "energy_above_hull_meV_per_atom": 0, "magnetic_order": "none"}, "notes_on_the_results": {"notes": ["In its harmonic spectrum, by frozen waves, a mode at Γ or on the zone's boundary is too soft, beside the calculation's noise, to be sure of its frequency or that it's real."]}, "run_times": {"this_property": ["r²SCAN relaxation in a fixed cell, 5 runs (40 atoms, 121 k-points): from 21 s (2 steps) to 45 s (3 steps) on 16 vCPUs (AMD EPYC), summing to 2.5 min.", "r²SCAN DFPT Γ-point phonons with their ground state, 3 runs (40 atoms, 49 k-points): 3.0 to 3.6 min each on 16 vCPUs (Intel Xeon), summing to 9.9 min.", "Together these used 3.3 vCPU-hours."]}}